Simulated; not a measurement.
{"formula": "YbH2", "space_group": "P6_3/mmc", "property": "band gap", "method": {"name": "HSE06, without phonons or spin–orbit coupling, but for the values that name the coupling", "program": "dft", "known_error": "In our tests on two compounds of divalent ytterbium, HSE06's gap without spin–orbit coupling was 0.3 and 0.85 eV narrower than the measured one."}, "notes": ["The change that spin–orbit coupling makes to the gap is from HSE06 made self-consistent with it.", "HSE06 puts ytterbium's filled 4f levels too high, so a gap that starts from them is too narrow, and far too narrow with the coupling.", "The remaining notes are on the crystal's structure and ground state.", "r²SCAN binds trivalent Yb too weakly, by about 0.6 eV for each Yb atom beyond its usual error, and divalent YbCl₂ by 0.4, in our tests against measurement."], "caution": "Some of these results are doubtful; see the notes after them.", "structure": {"cell": {"a": 3.727, "c": 5.21}, "sites": [["Yb", "2c", "1/3", "2/3", 0.25], ["H", "2a", 0, 0, 0], ["H", "2d", "1/3", "2/3", 0.75]], "relaxed_in": "r²SCAN", "starting_structure": "a calculated one from the Open Quantum Materials Database"}, "values": {"band_gap_eV": 0.15, "gap_type": "indirect", "valence_top_at": "Γ", "conduction_bottom_at": "H", "least_direct_gap_eV": 1.58, "least_direct_gap_at": "H", "band_gap_with_spin_orbit_eV": 0.0}, "ground_state": {"method": "r²SCAN", "program": "dft", "energy_above_hull_meV_per_atom": 58, "band_gap_eV": 0.0, "band_gap_with_spin_orbit_eV": 0.0, "magnetic_order": "none"}, "notes_on_the_results": {"notes": ["With the coupling, any gap is under 0.05 eV.", "The remaining notes are on the crystal's structure and ground state.", "The crystal lies 58 meV per atom above another structure of this formula, one from the Materials Project in space group Fm-3m.", "r²SCAN puts ytterbium's filled 4f states too high, which often closes a gap. In that functional the crystal's electrons nearly fill whole bands, so the real one may well be a semiconductor.", "Spin–orbit coupling takes the ground state's density of states at the Fermi level from 0.13 to 0.26 per eV per atom."]}, "run_times": {"this_property": ["HSE06 single point with band energies (6 atoms, 245 k-points, bands at 2 k-points): 28 s on 16 vCPUs (AMD EPYC).", "HSE06+SOC single point with band energies (6 atoms, 245 k-points, bands at 1 k-point): 84 s on 16 vCPUs (AMD EPYC).", "Together these used 30 vCPU-minutes."]}}